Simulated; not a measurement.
{"formula": "Pd3Si", "space_group": "C2/m", "property": "optical response and colour of a metal", "method": {"name": "r²SCAN", "program": "dft", "known_error": "In our tests on 21 metals, its reflectance near 633 nm missed the measured one by 4 percentage points in the median, but by 19 to 28 in copper, TiN and AuAl₂, and in an earlier test by 38 in VN."}, "notes": ["The spectrum is that of independent particles, without local fields or spin–orbit coupling. The free electrons' damping isn't calculated, but taken as 0.1 eV. The transitions between bands are smeared by 0.1 eV, and their lifetimes, which would smooth peaks and dips, are left out.", "A reflectance is a flat surface's at normal incidence, and the colour is that of its mirror reflection in daylight. They and ε are means over polarisations. The film is free-standing and has that mean ε, and the sunlight is AM1.5G. The sphere is far smaller than the wavelength, and a value for a range is a mean over photon energy.", "The lowest plasmon is taken as the first energy at which ε₁ rises through zero with an ε₂ under 2, or under 5 if that zero is sharp."], "caution": "The crystal's structure or ground state is in some doubt; see the notes after the results.", "values": {"unscreened_plasma_energy_of_free_electrons_eV": 2.4, "least_unscreened_plasma_energy_over_polarisations_eV": 2.2, "polarisation_of_plasmon_and_onset": "in the direction in which the crystal conducts best", "lowest_plasmon_eV": null, "interband_onset_eV": null, "reflectance_percent": {"450 nm": 54, "550 nm": 59, "633 nm": 62, "650 nm": 62}, "permittivity_at_633_nm": {"ε1": -5.5, "ε2": 26}, "interband_ε2": {"0.5 eV": 71, "0.75 eV": 58, "1 eV": 48, "1.25 eV": 40, "1.5 eV": 32, "2 eV": 25, "3 eV": 12, "5 eV": 6.8}, "plasmonic_quality_−ε1/ε2_at_633_nm": 0.21, "colour_CIELAB": {"L*": 82, "a*": 0, "b*": 5, "C*": 5}, "sunlight_absorbed_by_an_opaque_piece_percent": 39, "daylight_through_a_10_nm_film_percent": 21, "width_of_hyperbolic_range_eV": 0.0, "absorption_of_a_small_sphere_in_water_um2_per_um3": {"400 to 700 nm": 16, "700 to 1350 nm": 4.0}, "mean_interband_ε2_from_800_to_2500_nm": 48}, "structure": {"cell": {"a": 7.687, "b": 7.742, "c": 5.401, "beta": 133.98}, "sites": [["Pd", "4g", 0, 0.1842, 0], ["Pd", "4h", 0, 0.2759, 0.5], ["Pd", "4i", 0.2867, 0, 0.6348], ["Si", "4i", 0.2787, 0, 0.0586]], "relaxed_in": "r²SCAN", "starting_structure": "a calculated one from the Alexandria database"}, "ground_state": {"method": "r²SCAN", "program": "dft", "energy_above_hull_meV_per_atom": 72, "magnetic_order": "none"}, "notes_on_the_results": {"notes": ["The free electrons' plasma energy is 2.40 eV (2.6 along c, 2.4 along b and 2.2 perpendicular to the bc plane). The plasmon is given for light polarised in the direction in which the crystal conducts best. That polarisation's ε₁ first rises through zero at 0.28 eV, but with an ε₂ of 107 that is too damped to count as a plasmon. That polarisation has no plasmon up to 24 eV.", "For light polarised in the direction in which the crystal conducts best, the ε₂ of the transitions between bands is already over 1 at 0.3 eV, the lowest energy that is looked at, so no onset is given.", "At 633 nm, depending on the polarisation, the reflectance runs from 61 to 64%, a contrast of 3 points.", "The absorption of a small sphere of it in water has no strong, clear peak between 0.5 and 5 eV, but rises to 64 μm² per μm³ by 5 eV. The sphere's plasmon needs ε₁ near −3.5 and a small ε₂.", "From 5.64 eV to 6.70 eV, ε₁ is negative for one polarisation and positive for another, and that is the widest of several such stretches. But to count as hyperbolic it has to be larger in size than ε₂ in both, and no such range is 0.05 eV wide. Within that stretch it comes nearest at 6.32 eV, where ε is −0.53 + 5.6i along a and 0.23 + 5.5i perpendicular to the ab plane.", "The remaining notes are on the crystal's structure and ground state.", "The crystal lies 72 meV per atom above another structure of this formula, one from the Materials Project in space group Pnma."]}, "run_times": {"this_property": ["r²SCAN single point with independent-particle optics (8 atoms, 8×8×8 k-mesh, 125 bands, k·p interpolation between the k-points): 3.1 min on 4 vCPUs (AMD EPYC)."]}}